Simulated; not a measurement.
{"reaction": "[Co(H₂O)₆]²⁺ + P₂O₇⁴⁻ ⇌ [Co(P₂O₇)(H₂O)₄]²⁻ + 2 H₂O", "what": "Binding of P₂O₇⁴⁻, to give Co(II) with 1 × pyrophosphate, at a net charge of −2", "ligand": {"name": "pyrophosphate", "as_a_neutral_molecule": "H₄P₂O₇", "SMILES_without_its_movable_protons,_and_with_its_donors_numbered": "[O-:1]P([O-:2])(=[O:3])OP([O-:4])([O-:5])=[O:6]"}, "about": "An equilibrium in water at 25 °C and infinite dilution, of the sort that decides what wet etches, cleans and polishes dissolve and keep in solution. A complex here has one central atom, and is given in its lowest form found, with whatever number of bound waters that has. Ions and ligands are crossed to fill series, so many of these species would really precipitate, polymerise or react further, or form too slowly to be seen, and none of that is considered.", "series": ["Binding of P₂O₇⁴⁻, to give M(II) with 1 × pyrophosphate, at a net charge of −2", "Binding of L, with a charge of −4, to give Co(II) with 1 × L, at a net charge of −2", "Binding of P₂O₇⁴⁻, to give Co(II) with n × pyrophosphate, at a net charge of +2 − 4n"], "method": {"solvent": "There are two models of the water, both inside a continuum. The fuller one gives each solute 12 explicit outer waters, beyond any that are bound to its centre. The other has no outer waters. The continuum has no hydrogen bonds, and hydrates small or highly charged ions too weakly, so without outer waters a reaction that neutralises charge is often too favourable by many powers of ten.", "structures": "The learned potential OrbMol-v2, with a cheap continuum and corrections from DFT, searched the number of bound waters, the donors, the protons' places, the shape and the conformation. The lowest forms were then relaxed in B3LYP-D4 by PySCF, in C-PCM water with SMD's radii, with def2-SVP on H to F, def2-TZVP on heavier atoms (less the main groups' f functions), and diffuse functions on N, chalcogens and halogens. They were ranked by their free energy in ωB97M-V, the main method, less 8 kJ/mol for each bound water, which is our estimate of its gain from outer waters. The lowest was given outer waters, as were any close second and any likely form with one or two more bound waters, which may last only among outer ones. The lowest of those was then taken, by that method and the potential's vibrations, or by DFT's own where those were in doubt. It's used in every method. The model with no outer waters uses the form from which that cluster was begun, which needn't be its own lowest. Except under its clusters, a species is described below as it is with no outer waters.", "outer_waters": "The learned potential searched about 250 arrangements of the outer waters on that form, and B3LYP-D4 relaxed the whole of the likeliest cluster in which the solute keeps its protons and ligands. Its vibrations are from one-sided differences of DFT's forces, less the potential's estimate of their anharmonic error. A solute X has the chemical potential of X(H₂O)₁₂, less that of (H₂O)₁₂ at a twelfth of the liquid's concentration. One minimum so stands for the liquid's many arrangements. Bound waters may come off as it relaxes, which leaves more than 12 outer ones, and those further ones are subtracted at water's own chemical potential. The solute's conformation isn't searched again among the waters, so it may keep an inner hydrogen bond that they would really open. A free ligand, or an ion with only water's ligands, usually has the mean of two or three independent searches. Any CCSD(T) value with outer waters is ωB97M-V's, plus what CCSD(T) changes in the reaction without them, in which each proton is for this counted as H₃O⁺ less H₂O. There is none if a species has another form among the waters.", "free_energies": "All methods share the terms for nuclear motion: a rigid rotor with B3LYP-D4's unscaled harmonic vibrations, from differences of its forces, with Grimme's free-rotor entropy for modes under about 100 cm⁻¹. Small imaginary wavenumbers, which waters' nearly free turns often give, count as real. The terms include the spin's multiplicity and the symmetry number, which for a complex and its clusters is that of its donors on the nearest ideal polyhedron, halved if it's chiral and its ligand isn't. A linear complex has the whole molecule's, if that is larger. Other forms, conformers and orbital degeneracy aren't counted. Solutes are at 1 mol/L, and water is the pure liquid.", "stand_ins": "So it searched again, with a closed-shell element standing in for the centre, for the forms and outer waters of [Co(P₂O₇)(H₂O)₄]²⁻. DFT relaxed both results with the real element, and the second was taken if it was clearly lower or a new form.", "energies": "Final energies are single points by PySCF, in the def2-TZVPD basis with density fitting, in SMD's continuum of water at 25 °C, with SMD18's radii for Br and I and at least 2 Å for each metal. Elements past Kr have def2's scalar-relativistic core potentials, and there is no other relativity, no spin–orbit coupling and no counterpoise correction. The second continuum is C-PCM, with 1.2 times the van der Waals radii (1.32 Å for H, and at least 2.4 Å for metals) and no surface tensions. The values in a vacuum are on the same structures. There most ions with two or more negative charges don't bind their last electrons, which only the basis holds in. Open shells are unrestricted. Several fillings of the centre's open shell were tried where its levels lie close.", "water": "With outer waters, a water molecule's chemical potential is the step from (H₂O)₁₂ to (H₂O)₁₃, by the means of about 16 searches of each. Without them, it's that of one molecule in the continuum, at 55.34 mol/L.", "properties": "Charges, spins and Wiberg's bond orders are of ωB97M-V's orbitals in SMD, in intrinsic atomic orbitals that are built on the free atoms' Hartree–Fock orbitals. The frontier levels are that calculation's too, where the lowest empty one is often a diffuse state, and the dipole is about the centre of mass.", "tests": "Of 464 species that were searched again with twice the starts, 13 came out over 14 kJ/mol lower with outer waters, which is 2.5 powers of ten in a constant, and 13 as much higher. The largest fall was 25 kJ/mol. Of 925 searches of outer waters on ions that had several, 1 ended over 25 kJ/mol above their middle one, or the lower of two. Such a stray is left out, but wouldn't be noticed in a complex with a ligand, which nearly always has only one. In 189 reactions with no outer waters, ωB97M-V/def2-QZVPPD was 2.9 kJ/mol from the main method on average (4.2% of their free energies' mean size). In 189 reactions with no outer waters, ωB97M-V by Psi4 was 0.9 kJ/mol from the main method on average (1.3% of their free energies' mean size).", "runs": "The runs below include those on rival forms, whose warnings needn't apply to the forms that are used."}, "results": [{"model": "with 12 outer waters", "equation": "[Co(H₂O)₆]²⁺ + P₂O₇⁴⁻ ⇌ [Co(P₂O₇)(H₂O)₄]²⁻ + 2 H₂O", "known_error": "Against 553 binding constants that were measured, or follow from measured constants, ωB97M-V's values with 12 outer waters were 2.5 powers of ten off on average (50% of their mean size), with a mean error of +1.8. The other methods' average misses were: PBE0-D3(BJ) 3.3, r²SCAN-D4 2.9, CCSD(T) 2.5 (on 131). Between like-charged cases that differ only in the ion or the ligand, the 2741 changes were off by 67% of their measured mean size, and 92% of the 1754 of a power of ten or more had the right sign. Within one oxidation state, the 2708 changes were off by 67% of their measured mean size, and 92% of the 1736 of a power of ten or more had the right sign. The check of ωB97M-V, whose marks were 2 powers of ten, 50% and 85%, was missed. For the 172 with a ligand that we class, like this one, as binding by two donors, the mean error was +2.3, with a standard deviation of 1.8. For the 20 with this case's charges, the mean error was +9.3, with a standard deviation of 4.6. For the 52 with this ion, the mean error was +2.8, with a standard deviation of 2.4. For the 2 with this ligand, the mean error was +4.5.", "scatter": "Independent searches of one solute's outer waters scatter by about 6 kJ/mol, which here is a standard deviation of about 1.3 in the value.", "log₁₀ K of binding": {"ωB97M-V": 14.0, "PBE0-D3(BJ)": 14.9, "r²SCAN-D4": 13.9}, "agreement": "The 3 methods agree in sign, and span 1.0, or 7% of ωB97M-V's value. They share the structures and the model of the water, whose errors aren't in that spread."}, {"model": "with no outer waters", "equation": "[Co(H₂O)₆]²⁺ + P₂O₇⁴⁻ ⇌ [Co(P₂O₇)(H₂O)₄]²⁻ + 2 H₂O", "known_error": "Against 553 binding constants that were measured, or follow from measured constants, ωB97M-V's values with no outer waters were 9.3 powers of ten off on average (185% of their mean size), with a mean error of +9.3. The other methods' average misses were: PBE0-D3(BJ) 10.0, r²SCAN-D4 10.1, LC-ωPBE-D3(BJ) 10.4, CCSD(T) 9.1 (on 188). Between like-charged cases that differ only in the ion or the ligand, the 2741 changes were off by 121% of their measured mean size, and 93% of the 1754 of a power of ten or more had the right sign. Within one oxidation state, the 2708 changes were off by 120% of their measured mean size, and 93% of the 1736 of a power of ten or more had the right sign. The check of ωB97M-V, whose marks were 2 powers of ten, 50% and 85%, was missed. For the 172 with a ligand that we class, like this one, as binding by two donors, the mean error was +9.8, with a standard deviation of 4.6. For the 20 with this case's charges, the mean error was +22.1, with a standard deviation of 4.2. For the 52 with this ion, the mean error was +7.8, with a standard deviation of 5.1. For the 2 with this ligand, the mean error was +19.2.", "log₁₀ K of binding": {"ωB97M-V": 27.2, "PBE0-D3(BJ)": 28.4, "r²SCAN-D4": 28.9, "LC-ωPBE-D3(BJ)": 28.1}, "agreement": "The 4 methods agree in sign, and span 1.7, or 6% of ωB97M-V's value. They share the structures and the model of the water, whose errors aren't in that spread.", "in_another_continuum": {"ωB97M-V in C-PCM": 41.3}}], "free_energy's_parts_kJ_per_mol": {"ωB97M-V energy in a vacuum": -3139.0, "ωB97M-V SMD solvation": 2983.4, "B3LYP-D4 nuclear motion, with spin and symmetry": 0.5, "total with no outer waters": -155.1, "ωB97M-V change to the model with outer waters": 75.1, "total with 12 outer waters": -80.1}, "species": [{"species": "[Co(H₂O)₆]²⁺", "spin": "quartet", "spins_tried": ["quartet"], "ωB97M-V_⟨S²⟩": 3.754, "coordination_number": 6, "shape": "octahedral", "bonds_to_the_centre": [{"donor": "H₂O", "B3LYP-D4_lengths_Å": [2.112, 2.113, 2.113, 2.126, 2.126, 2.126], "ωB97M-V_bond_orders": [0.16, 0.16, 0.16, 0.16, 0.16, 0.16]}], "ωB97M-V_charges_e": {"Co": 1.44, "H₂O, on average": 0.09}, "ωB97M-V_spin_on_the_centre": 2.8, "most_positive_proton": {"on": "O", "ωB97M-V_charge_e": 0.436, "B3LYP-D4_bond_length_Å": 0.971}, "ωB97M-V_levels_eV": {"highest filled": -10.672, "lowest empty": 0.311}, "ωB97M-V_dipole_D": 8.37, "ωB97M-V_SMD_solvation_energy_kJ_per_mol": -928.8, "B3LYP-D4_zero_point_energy_kJ_per_mol": 384.8, "B3LYP-D4_symmetric_stretch_of_the_bonds_to_the_centre_cm⁻¹": 346, "symmetry_number": 24, "searched": {"relaxations by the learned potential": 396, "constitutions ranked by DFT": 13, "forms that DFT began to relax": 12}, "other_forms": [{"form": "[Co(H₂O)₅]²⁺", "spin": "quartet", "shape": "trigonal bipyramidal", "donors": {"H₂O": 5}, "free_energy_above_it_with_no_outer_waters_kJ_per_mol": {"ωB97M-V": 27.5, "PBE0-D3(BJ)": 23.6, "r²SCAN-D4": 29.8, "LC-ωPBE-D3(BJ)": 21.7}}], "its_clusters_with_outer_waters": [{"hydrogen_bonds_given_to_the_outer_waters": 12, "hydrogen_bonds_taken_from_them": 6, "ωB97M-V_charge_on_them_e": 0.52, "B3LYP-D4_bonds_to_the_centre_Å": {"H₂O": [2.138, 2.142, 2.143, 2.153, 2.156, 2.156]}, "ωB97M-V_chemical_potential_less_that_with_no_outer_waters_kJ_per_mol": -12.3}, {"hydrogen_bonds_given_to_the_outer_waters": 12, "hydrogen_bonds_taken_from_them": 3, "ωB97M-V_charge_on_them_e": 0.63, "B3LYP-D4_bonds_to_the_centre_Å": {"H₂O": [2.072, 2.134, 2.137, 2.148, 2.15, 2.172]}, "ωB97M-V_chemical_potential_less_that_with_no_outer_waters_kJ_per_mol": -23.4}, {"hydrogen_bonds_given_to_the_outer_waters": 12, "hydrogen_bonds_taken_from_them": 4, "ωB97M-V_charge_on_them_e": 0.59, "B3LYP-D4_bonds_to_the_centre_Å": {"H₂O": [2.073, 2.13, 2.151, 2.156, 2.162, 2.167]}, "ωB97M-V_chemical_potential_less_that_with_no_outer_waters_kJ_per_mol": -14.9}]}, {"species": "P₂O₇⁴⁻", "spin": "singlet", "ωB97M-V_most_negative_donor's_charge_e": -1.22, "ωB97M-V_levels_eV": {"highest filled": -8.695, "lowest empty": 1.201}, "ωB97M-V_dipole_D": 1.78, "ωB97M-V_SMD_solvation_energy_kJ_per_mol": -3196.1, "B3LYP-D4_zero_point_energy_kJ_per_mol": 72.6, "symmetry_number": 2, "searched": {"relaxations by the learned potential": 220, "constitutions ranked by DFT": 1, "forms that DFT began to relax": 5}, "its_clusters_with_outer_waters": [{"hydrogen_bonds_given_to_the_outer_waters": 0, "hydrogen_bonds_taken_from_them": 14, "ωB97M-V_charge_on_them_e": -1.09, "ωB97M-V_chemical_potential_less_that_with_no_outer_waters_kJ_per_mol": -116.8}, {"hydrogen_bonds_given_to_the_outer_waters": 0, "hydrogen_bonds_taken_from_them": 16, "ωB97M-V_charge_on_them_e": -1.15, "ωB97M-V_chemical_potential_less_that_with_no_outer_waters_kJ_per_mol": -116.4}, {"hydrogen_bonds_given_to_the_outer_waters": 0, "hydrogen_bonds_taken_from_them": 14, "ωB97M-V_charge_on_them_e": -1.08, "ωB97M-V_chemical_potential_less_that_with_no_outer_waters_kJ_per_mol": -119.3}]}, {"species": "[Co(P₂O₇)(H₂O)₄]²⁻", "spin": "quartet", "spins_tried": ["quartet"], "ωB97M-V_⟨S²⟩": 3.754, "coordination_number": 6, "shape": "octahedral", "opposite_each_other": ["H₂O and H₂O", "H₂O and phosphoryl O of P₂O₇", "H₂O and phosphoryl O of P₂O₇"], "bonds_to_the_centre": [{"donor": "phosphoryl O of P₂O₇", "B3LYP-D4_lengths_Å": [2.076, 2.077], "ωB97M-V_bond_orders": [0.2, 0.2]}, {"donor": "H₂O", "B3LYP-D4_lengths_Å": [2.151, 2.161, 2.161, 2.163], "ωB97M-V_bond_orders": [0.16, 0.14, 0.14, 0.15]}], "ωB97M-V_charges_e": {"Co": 1.41, "P₂O₇": -3.51, "H₂O, on average": 0.02}, "ωB97M-V_spin_on_the_centre": 2.79, "most_positive_proton": {"on": "O", "ωB97M-V_charge_e": 0.431, "B3LYP-D4_bond_length_Å": 0.971}, "ωB97M-V_levels_eV": {"highest filled": -9.148, "lowest empty": 0.697}, "ωB97M-V_dipole_D": 31.02, "ωB97M-V_SMD_solvation_energy_kJ_per_mol": -1080.0, "B3LYP-D4_zero_point_energy_kJ_per_mol": 338.2, "symmetry_number": 2, "searched": {"relaxations by the learned potential": 528, "constitutions ranked by DFT": 64, "forms that DFT began to relax": 18}, "B3LYP-D4_harmonic_wavenumbers_cm⁻¹": "60 66 73 104 111 113 119 127 141 155 169 177 186 209 236 250 266 274 294 304 314 318 344 396 396 409 426 435 463 492 496 515 532 539 546 585 596 604 680 834 949 982 994 1022 1028 1036 1121 1133 1577 1582 1588 1601 2892 2904 3754 3755 3807 3810 3829 3830", "B3LYP-D4_atoms_Å": "Co 0.000 0.000 0.000; O 0.718 -1.771 -0.812; P -0.236 -2.957 -1.042; O 0.446 -4.190 -1.578; O -1.469 -2.515 -1.832; O -0.777 -3.383 0.454; P -1.003 -2.403 1.758; O -1.370 -1.025 1.177; O 0.342 -2.343 2.484; O -2.117 -3.047 2.543; O 1.333 1.215 -1.190; O -0.667 1.882 0.826; O -1.387 0.083 -1.658; O 1.444 -0.162 1.586; H 1.662 0.747 -1.975; H 2.129 1.502 -0.715; H -1.405 1.771 1.447; H -0.980 2.529 0.172; H -1.539 -0.908 -1.801; H -2.246 0.449 -1.398; H 1.378 0.548 2.242; H 1.107 -1.002 2.042", "its_clusters_with_outer_waters": [{"hydrogen_bonds_given_to_the_outer_waters": 4, "hydrogen_bonds_taken_from_them": 11, "ωB97M-V_charge_on_them_e": -0.47, "B3LYP-D4_bonds_to_the_centre_Å": {"phosphoryl O of P₂O₇": [2.074, 2.079], "H₂O": [2.113, 2.155, 2.182, 2.207]}, "ωB97M-V_chemical_potential_less_that_with_no_outer_waters_kJ_per_mol": -77.4}], "the_first_cluster's_B3LYP-D4_atoms_Å": "Co 0.000 0.000 0.000; O 0.690 -1.824 -0.721; P -0.222 -2.891 -1.346; O 0.490 -4.203 -1.575; O -0.974 -2.333 -2.550; O -1.369 -3.228 -0.222; P -1.678 -2.404 1.145; O -1.704 -0.922 0.738; O -0.513 -2.685 2.100; O -3.020 -2.891 1.636; O 1.754 0.990 -0.637; O -0.718 1.878 0.774; O -1.052 0.373 -1.875; O 0.918 -0.446 1.957; H 1.938 0.805 -1.597; H 2.519 0.618 -0.135; H -1.463 1.743 1.421; H -1.085 2.441 0.076; H -1.077 -0.530 -2.272; H -1.986 0.544 -1.623; H 0.591 0.156 2.643; H 0.479 -1.326 2.139; O 0.676 -1.367 -4.468; H 0.069 -1.774 -3.796; H 1.206 -2.104 -4.806; O 2.261 0.488 -3.240; H 1.679 -0.188 -3.676; H 2.155 1.290 -3.773; O -2.734 1.549 2.533; H -2.955 0.662 2.921; H -2.698 2.154 3.288; O 1.343 -4.591 1.205; H 0.707 -3.936 1.575; H 1.108 -4.621 0.255; O 3.564 -0.215 1.098; H 2.743 -0.267 1.630; H 3.594 -1.113 0.686; O -3.425 -0.870 3.629; H -2.654 -1.198 4.142; H -3.486 -1.527 2.901; O -2.998 -4.387 3.949; H -3.022 -3.898 3.091; H -2.407 -3.839 4.493; O -0.914 -6.500 -1.129; H -1.455 -6.310 -0.349; H -0.423 -5.657 -1.295; O -3.590 0.200 -0.725; H -4.144 0.831 -0.244; H -2.994 -0.227 -0.050; O 3.181 -2.658 -0.106; H 2.920 -3.364 0.515; H 2.298 -2.328 -0.413; O -3.721 -2.032 -2.487; H -3.826 -1.257 -1.900; H -2.747 -2.179 -2.506; O -1.175 -2.175 4.678; H -0.839 -2.354 3.761; H -0.435 -1.776 5.159"}], "run_times": ["a search by a learned potential (OrbMol-v2, with a cheap continuum), with single points by B3LYP-D4 in C-PCM water in PySCF, 3 runs (3 to 22 atoms): 18 to 286 s each on 8 vCPUs (AMD EPYC).", "relaxation of the likeliest forms by B3LYP-D4 in C-PCM water, in PySCF, 3 runs (9 to 22 atoms): 200 to 1,046 s each on 8 vCPUs (AMD EPYC, Intel Xeon).", "a search by a learned potential (OrbMol-v2, with a cheap continuum), with single points and forces by B3LYP-D4 in C-PCM water in PySCF (22 atoms): 264 s on 8 vCPUs (AMD EPYC).", "relaxation of the likeliest forms by B3LYP-D4 in C-PCM water, in PySCF (3 atoms): 17 s on 4 vCPUs (AMD EPYC).", "vibrations by B3LYP-D4 in C-PCM water, in PySCF, 2 runs (3 to 9 atoms): 5 to 274 s each on 4 vCPUs (AMD EPYC).", "def2-TZVPD single points in PySCF, in four functionals in SMD water, and in ωB97M-V also in C-PCM and a vacuum, 10 runs (3 to 19 atoms): 11 to 1,865 s each on 4 vCPUs (AMD EPYC, Intel Xeon).", "vibrations by B3LYP-D4 in C-PCM water, in PySCF, 3 runs (16 to 22 atoms): 251 to 1,273 s each on 16 vCPUs (AMD EPYC, Intel Xeon).", "a search of outer waters by a learned potential (OrbMol-v2, with a cheap continuum), 7 runs (45 to 58 atoms): 717 to 971 s each on 32 vCPUs (AMD EPYC, Intel Xeon).", "relaxation with outer waters by B3LYP-D4 in C-PCM water, in PySCF, 6 runs (45 to 55 atoms): 872 to 1,806 s each on 16 vCPUs (AMD EPYC, Intel Xeon).", "vibrations with outer waters by B3LYP-D4 in C-PCM water, in PySCF, 20 runs (45 to 58 atoms): 1,165 to 3,945 s each on 32 vCPUs (AMD EPYC, Intel Xeon).", "def2-TZVPD single points in PySCF, in three functionals in SMD water, 6 runs (45 to 55 atoms): 686 to 1,709 s each on 16 vCPUs (AMD EPYC, Intel Xeon).", "a search by a learned potential (OrbMol-v2, with a cheap continuum), with single points by B3LYP-D4 in C-PCM water in PySCF (9 atoms): 36 s on 16 vCPUs (Intel Xeon).", "a search by a learned potential (OrbMol-v2, with a cheap continuum), with single points and forces by B3LYP-D4 in C-PCM water in PySCF (25 atoms): 1,080 s on 16 vCPUs (AMD EPYC).", "relaxation of the likeliest forms by B3LYP-D4 in C-PCM water, in PySCF, 2 runs (25 atoms): 2,923 to 3,079 s each on 16 vCPUs (AMD EPYC, Intel Xeon).", "a search by a learned potential (OrbMol-v2, with a cheap continuum and a closed-shell stand-in for the centre), with single points and forces by B3LYP-D4 in C-PCM water in PySCF (25 atoms): 2,177 s on 16 vCPUs (AMD EPYC).", "def2-TZVPD single points in PySCF, in four functionals in SMD water, and in ωB97M-V also in C-PCM and a vacuum, 4 runs (22 atoms): 1,052 to 1,341 s each on 8 vCPUs (AMD EPYC, Intel Xeon).", "relaxation with outer waters by B3LYP-D4 in C-PCM water, in PySCF, 2 runs (58 atoms): 2,670 to 3,474 s each on 32 vCPUs (AMD EPYC).", "a search of outer waters by a learned potential (OrbMol-v2, with a cheap continuum), with a closed-shell stand-in for the centre (58 atoms): 2,009 s on 32 vCPUs (AMD EPYC).", "def2-TZVPD single points in PySCF, in three functionals in SMD water (58 atoms): 1,759 s on 32 vCPUs (AMD EPYC)."]}